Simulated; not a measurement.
{"formula": "Pb2ZnNpO6", "space_group": "P2_1/c", "property": "relaxed structure and formation energy", "method": {"name": "r²SCAN+U (U = 1 eV on Np)", "program": "dft", "known_error": "On 18 oxides and halides of Np and Pu in our tests, each left out of the fit of its elements' energies, it missed measured formation enthalpies by 0.04 eV per atom on average, but, partly against estimated enthalpies, it put some halides 0.05 to 0.27 too low."}, "notes": ["A learned potential took the relaxation's first steps, and DFT finished it. No distortion of lower symmetry was looked for, except any that an order of spins or orbitals brings, so the crystal may be unstable against one.", "The values with spin–orbit coupling rest on a further run, with no atom moved and the spins started along c. All the others leave it out. Without spin–orbit coupling, the formation energy of a compound of Pb or Bi is probably too low.", "The hull is built from a list of measured and predicted phases of these elements, in the same method. Most of those were relaxed by a learned potential and then loosely by DFT, which in a few left the potential's cell as it was.", "The energies of the metals with a U, and of O₂, F₂ and Cl₂, each have a shift that is fitted to measured formation enthalpies.", "A label such as O1 counts that element's sites, in the structure's order.", "The formation energy is relative to fcc Pb, hcp Zn, Np's fitted energy and O₂'s fitted energy.", "Our list of phases has no other structure of this formula, so none was compared.", "The moments on neptunium are the spins alone, without the orbital moment, which opposes the spin and is usually as large or larger. The real moments on neptunium, and their order, may be quite different, or they may vanish.", "Neptunium has no stable isotope, so this crystal is radioactive.", "The formation energy isn't corrected for spin–orbit coupling.", "In our tests on NpO₂ and PuO₂, the gap in r²SCAN+U was 0.9 to 1.4 eV too narrow (against the measured gaps in McCleskey et al., J. Appl. Phys. 113, 013515, 2013).", "With spin–orbit coupling a gap in r²SCAN+U is usually too narrow, so it needn't be nearer the real one than the gap without.", "r²SCAN+U can choose the wrong magnetic order, or give one to a crystal that really has none."], "caution": "Some of these results are doubtful; see the notes after them.", "structure": {"cell": {"a": 5.778, "b": 5.809, "c": 10.094, "beta": 124.43}, "sites": [["Pb", "4e", 0.2321, 0.0352, 0.7445], ["Zn", "2a", 0, 0, 0], ["Np", "2d", 0.5, 0, 0.5], ["O", "4e", 0.1843, 0.0209, 0.2481], ["O", "4e", 0.2304, 0.7014, 0.0222], ["O", "4e", 0.3281, 0.2169, 0.029]], "relaxed_in": "r²SCAN+U (U = 1 eV on Np)", "before_relaxation": {"source": "a calculated one from the Alexandria database", "space_group": "P2_1/c", "cell": {"a": 5.857, "b": 5.896, "c": 10.177, "beta": 125.1}, "sites": [["Pb", "4e", 0.2466, 0.0313, 0.7465], ["Zn", "2a", 0, 0, 0], ["Np", "2d", 0.5, 0, 0.5], ["O", "4e", 0.1817, 0.019, 0.2525], ["O", "4e", 0.2454, 0.7055, 0.0312], ["O", "4e", 0.3334, 0.2191, 0.0378]]}}, "values": {"formation_energy_eV_per_atom": -2.024, "energy_above_hull_meV_per_atom": 52, "band_gap_eV": 2.14, "gap_is_direct": false, "least_direct_gap_eV": 2.21, "density_g_per_cm3": 9.66, "volume_Å3_per_atom": 13.97, "magnetic_order": "antiferromagnetic", "kind_of_order_is_decided_in_this_method": true, "net_moment_μB_per_formula_unit": 0.0, "band_gap_with_spin_orbit_eV": 1.8, "dimensions_of_bonding": 3, "is_polar": false, "nearest_neighbours_Å": {"Np–O": 2.03, "Zn–O": 2.1, "Pb–O": 2.47}, "neighbours": {"Pb": "7 O at 2.47 to 2.91 Å [1 more O at 3.04 Å]", "Zn": "6 O (2 at 2.10, 2 at 2.12 and 2 at 2.15 Å) [ZnO₆ octahedron, angles 87 to 93°]", "Np": "6 O (2 at 2.03, 2 at 2.06 and 2 at 2.14 Å) [NpO₆ octahedron]", "O1": "1 Zn at 2.10 Å, 1 Np at 2.14 Å and 2 Pb at 2.47 and 2.60 Å", "O2": "1 Np at 2.06 Å, 1 Zn at 2.12 Å and 2 Pb at 2.63 and 2.68 Å", "O3": "1 Np at 2.03 Å, 1 Zn at 2.15 Å and 3 Pb (1 at 2.69, 1 at 2.80 and 1 at 2.91 Å)"}, "shortest_distances_of_other_pairs_Å": {"Pb–Zn": 3.38, "Pb–Np": 3.44, "Pb–Pb": 4.0}, "lowest_mixture_of_other_formulas": [{"formula": "PbNpO4", "space_group": "Pbcm", "share_of_atoms": 0.6, "formation_energy_eV_per_atom": -2.451, "structure_is_by_analogy": true}, {"formula": "ZnO", "space_group": "P6_3mc", "share_of_atoms": 0.2, "formation_energy_eV_per_atom": -1.71, "structure_is_from": "the Materials Project"}, {"formula": "PbO", "space_group": "P4/nmm", "share_of_atoms": 0.2, "formation_energy_eV_per_atom": -1.322, "structure_is_from": "the Materials Project"}], "energy_above_that_mixture_meV_per_atom": 52}, "notes_on_the_results": {"notes": ["Through its 7 O, Pb shares a face with 1 Zn, edges with 2 Pb, 1 Zn and 3 Np, and corners with 6 Pb, 2 Zn and 1 Np. Through its 6 O, Zn shares faces with 2 Pb, edges with 2 Pb, and corners with 4 Pb and 6 Np. Through its 6 O, Np shares edges with 6 Pb, and corners with 2 Pb and 6 Zn.", "Occupations of the f shells' natural orbitals, out of 1 for each spin, with U = 1 eV on Np: Np, majority 0.99, 0.41, 0.38, 0.32, 0.15, 0.13 × 2 and minority 0.30, 0.27, 0.23, 0.14, 0.12 × 2, 0.01. These 5f orbitals are found without spin–orbit coupling, which would mix them, so the real states are combinations of them.", "The electrons with a U may settle in several states, and this is the lowest that a search found in this cell.", "The band gap is indirect, from the zone-boundary point k = (0.5, 0.5, −0.5) to the zone-boundary point k = (0.5, 0, 0). The least direct gap lies at the zone-boundary point k = (0.5, 0.5, −0.5). Here k is in the reciprocal axes of the conventional cell."]}, "run_times": {"relaxation_and_ground_state": ["The learned potential PET-OMat, first guess at the structure, which DFT may not use (20 atoms): 8 s on 4 vCPUs (AMD EPYC).", "r²SCAN+U single point, 10 runs (20 atoms): from 20 s (24 k-points, light settings) to 88 s (36 k-points, spin-polarised) on 4 vCPUs (Intel Xeon), summing to 8.4 min.", "r²SCAN+U single point, 9 runs (spin-polarised): from 17 s (40 atoms, 12 k-points, light settings) to 97 s (20 atoms, 150 k-points) on 16 vCPUs (Intel Xeon), summing to 6.5 min.", "r²SCAN+U search for the lowest filling of the orbitals, 2 runs (20 atoms, 8 k-points, spin-polarised, light settings): 33 s to 3.1 min each on 4 vCPUs (Intel Xeon).", "r²SCAN+U relaxation (20 atoms, 36 k-points, spin-polarised, 13 steps): 2.5 min on 16 vCPUs (Intel Xeon).", "r²SCAN+U single point with band energies, 3 runs (20 atoms, spin-polarised): from 26 s (24 k-points, bands at 13 k-points) to 3.0 min (150 k-points, bands at 147 k-points) on 16 vCPUs (Intel Xeon), summing to 5.2 min.", "r²SCAN+U+SOC single point with band energies, 2 runs (20 atoms, 24 k-points): 2.4 min (bands at 13 k-points) and 13 min (with a search for the band edges over many further k-points) on 16 vCPUs (Intel Xeon).", "Together these used 8.8 vCPU-hours."]}}